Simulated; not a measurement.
{"formula": "KH4C2PO6", "space_group": "P2_1", "property": "electric field gradients and quadrupole couplings", "method": {"name": "r²SCAN", "program": "dft", "known_error": "In our tests on 74 crystals, 83 quadrupole couplings of various elements lay typically 10% from the measured ones, and within 25% four times in five, though small ones can be far off."}, "notes": ["The gradients are for atoms at rest. Vzz is the tensor's principal value of largest size. A coupling is the size of eQVzz/h, for the isotope's tabulated quadrupole moment Q (Stone, IAEA, INDC(NDS)-0833, 2021). A site's number counts its element's sites in the structure's order.", "Our tests had no ²H. Where water or a CH₃, NH₃ or NH₄ group turns, a measured coupling is an average, and can be far smaller.", "The remaining notes are on the crystal's structure and ground state.", "The gap in r²SCAN is typically 20 to 30% too narrow, by our tests."], "caution": "Some of these results are doubtful; see the notes after them.", "structure": {"cell": {"a": 7.89, "b": 4.591, "c": 8.589, "beta": 100.09}, "sites": [["K", "2a", 0.2136, 0, 0.0305], ["H", "2a", 0.0492, 0.3714, 0.7137], ["H", "2a", 0.2142, 0.2611, 0.4991], ["H", "2a", 0.3813, 0.3989, 0.4077], ["H", "2a", 0.4781, 0.1029, 0.792], ["C", "2a", 0.1343, 0.5863, 0.33], ["C", "2a", 0.2691, 0.4602, 0.4583], ["P", "2a", 0.3692, 0.5536, 0.7617], ["O", "2a", 0.0579, 0.8196, 0.3699], ["O", "2a", 0.1012, 0.4705, 0.199], ["O", "2a", 0.2129, 0.4367, 0.8205], ["O", "2a", 0.318, 0.6643, 0.583], ["O", "2a", 0.4549, 0.8095, 0.8524], ["O", "2a", 0.4941, 0.8078, 0.2454]], "relaxed_in": "r²SCAN", "starting_structure": "a measured one from the Crystallography Open Database"}, "values": {"sites": {"K": {"Vzz_1e21_V_per_m2": -0.93, "asymmetry": 0.63, "Vzz_axis": "at 37° to its shortest bond (to O)", "isotope": "39K", "quadrupole_coupling_size_MHz": 1.36, "highest_NQR_line_MHz": 0.724}, "H1": {"Vzz_1e21_V_per_m2": 1.73, "asymmetry": 0.16, "isotope": "2H", "quadrupole_coupling_size_MHz": 0.12, "highest_NQR_line_MHz": 0.094}, "H2": {"Vzz_1e21_V_per_m2": 2.57, "asymmetry": 0.11, "isotope": "2H", "quadrupole_coupling_size_MHz": 0.178, "highest_NQR_line_MHz": 0.138}, "H3": {"Vzz_1e21_V_per_m2": 2.69, "asymmetry": 0.09, "isotope": "2H", "quadrupole_coupling_size_MHz": 0.186, "highest_NQR_line_MHz": 0.143}, "H4": {"Vzz_1e21_V_per_m2": 1.94, "asymmetry": 0.12, "isotope": "2H", "quadrupole_coupling_size_MHz": 0.134, "highest_NQR_line_MHz": 0.105}, "C1": {"Vzz_1e21_V_per_m2": 4.08, "asymmetry": 0.7}, "C2": {"Vzz_1e21_V_per_m2": 4.41, "asymmetry": 0.31}, "P": {"Vzz_1e21_V_per_m2": -4.47, "asymmetry": 0.89}, "O1": {"Vzz_1e21_V_per_m2": 12.0, "asymmetry": 0.23, "isotope": "17O", "quadrupole_coupling_size_MHz": 7.41, "highest_NQR_line_MHz": 2.2}, "O2": {"Vzz_1e21_V_per_m2": -13.8, "asymmetry": 0.3, "isotope": "17O", "quadrupole_coupling_size_MHz": 8.53, "highest_NQR_line_MHz": 2.52}, "O3": {"Vzz_1e21_V_per_m2": 8.34, "asymmetry": 0.28, "isotope": "17O", "quadrupole_coupling_size_MHz": 5.16, "highest_NQR_line_MHz": 1.53}, "O4": {"Vzz_1e21_V_per_m2": 16.7, "asymmetry": 0.65, "isotope": "17O", "quadrupole_coupling_size_MHz": 10.4, "highest_NQR_line_MHz": 2.91}, "O5": {"Vzz_1e21_V_per_m2": 8.35, "asymmetry": 0.25, "isotope": "17O", "quadrupole_coupling_size_MHz": 5.17, "highest_NQR_line_MHz": 1.53}, "O6": {"Vzz_1e21_V_per_m2": 11.0, "asymmetry": 0.68, "isotope": "17O", "quadrupole_coupling_size_MHz": 6.82, "highest_NQR_line_MHz": 1.9}}}, "ground_state": {"method": "r²SCAN", "program": "dft", "energy_above_hull_meV_per_atom": 101, "magnetic_order": "none"}, "notes_on_the_results": {"notes": ["Where the asymmetry is near 1, Vzz's sign and axis say little."]}, "run_times": {"this_property": ["r²SCAN single point with electric field gradients (28 atoms, 120 k-points): 11 s on 16 vCPUs (AMD EPYC)."]}}